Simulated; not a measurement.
{"formula": "Nb2Se3", "space_group": "C2/m", "property": "optical response and colour of a metal", "method": {"name": "r²SCAN+rVV10", "program": "dft", "known_error": "In our tests on 21 metals, its reflectance near 633 nm missed the measured one by 4 percentage points in the median, but by 19 to 28 in copper, TiN and AuAl₂, and in an earlier test by 38 in VN."}, "notes": ["The spectrum is that of independent particles, without local fields or spin–orbit coupling. The free electrons' damping isn't calculated, but taken as 0.1 eV. The transitions between bands are smeared by 0.1 eV, and their lifetimes, which would smooth peaks and dips, are left out.", "A reflectance is a flat surface's at normal incidence, and the colour is that of its mirror reflection in daylight. They and ε are means over polarisations. The film is free-standing and has that mean ε, and the sunlight is AM1.5G. The sphere is far smaller than the wavelength, and a value for a range is a mean over photon energy. The dip is the lowest clear local minimum from 390 to 750 nm, and its place is only rough.", "Local fields would change ε most for light polarised perpendicular to its layers."], "caution": "The crystal's structure or ground state is in some doubt; see the notes after the results.", "structure": {"cell": {"a": 13.403, "b": 3.352, "c": 11.928, "beta": 123.01}, "sites": [["Nb", "4i", 0.0864, 0, 0.1396], ["Nb", "4i", 0.2507, 0, 0.6058], ["Se", "4i", 0.0828, 0, 0.3527], ["Se", "4i", 0.3183, 0, 0.2869], ["Se", "4i", 0.3967, 0, 0.0273]], "relaxed_in": "r²SCAN+rVV10", "starting_structure": "a calculated one from the Alexandria database"}, "values": {"unscreened_plasma_energy_of_free_electrons_eV": null, "polarisation_of_plasmon_and_onset": "none, as they are those of the mean ε", "lowest_plasmon_eV": null, "interband_onset_eV": null, "reflectance_percent": {"450 nm": 30, "550 nm": 35, "633 nm": 41, "650 nm": 41}, "permittivity_at_633_nm": {"ε1": 6.9, "ε2": 13}, "dip_in_reflectance": {"wavelength_nm": 470, "reflectance_percent": 29}, "interband_ε2": {"0.5 eV": 22, "0.75 eV": 30, "1 eV": 14, "1.25 eV": 8.1, "1.5 eV": 12, "2 eV": 12, "3 eV": 8.1, "5 eV": 10}, "colour_CIELAB": {"L*": 66, "a*": 4, "b*": 7, "C*": 8}, "sunlight_absorbed_by_an_opaque_piece_percent": 61, "daylight_through_a_10_nm_film_percent": 44, "width_of_hyperbolic_range_eV": 0.0, "absorption_of_a_small_sphere_in_water_um2_per_um3": {"400 to 700 nm": 11, "700 to 1350 nm": 4.9}, "mean_interband_ε2_from_800_to_2500_nm": 17}, "ground_state": {"method": "r²SCAN+rVV10", "program": "dft", "energy_above_hull_meV_per_atom": 91, "magnetic_order": "none"}, "notes_on_the_results": {"notes": ["In this method it is a semimetal, whose few free carriers depend on how the Fermi level is smeared. Their plasma energy comes out about 1.1 eV (1.3 perpendicular to the ab plane, 1.1 along b and 0.6 along a), which is too rough to count as a value, and the plasmon gets none either.", "Up to 8 eV, the mean ε₂ of the transitions between bands has local peaks of 32 at 0.7 eV, 13 at 1.9 eV and 11 at 4.7 eV. It is already over 1 at 0.3 eV, the lowest energy that is looked at, so no onset is given.", "At 633 nm, by axis, ε is 4.1 + 14i nearly perpendicular to the ab plane, 6.2 + 19i along b and 10 + 4.1i at 4° from a. Depending on the polarisation, the reflectance runs from 30 to 49%, a contrast of 19 points.", "Between 0.5 and 5 eV, a small sphere of it in water absorbs with its most prominent peak at 2.52 eV, where its cross-section for each volume is 13 μm² per μm³ and ε is 4.1 + 6.2i for the polarisation that absorbs most. By 5 eV that cross-section has risen further, to 37. The sphere's plasmon needs ε₁ near −3.5 and a small ε₂.", "From 4.82 eV to 6.62 eV, ε₁ is negative for one polarisation and positive for another, and that is the widest of several such stretches. But to count as hyperbolic it has to be larger in size than ε₂ in both, and no such range is 0.05 eV wide. Within that stretch it comes nearest at 5.32 eV, where ε is −2.4 + 8.6i nearly perpendicular to the ab plane and 8.5 + 11i at 3° from a.", "The remaining notes are on the crystal's structure and ground state.", "Another structure of this formula, a measured one (COD 2107255) in space group P2_1/m, lies 62 meV per atom below the crystal."]}, "run_times": {"this_property": ["r²SCAN+rVV10 single point with independent-particle optics (10 atoms, 320 k-points, 159 bands, k·p interpolation between the k-points): 68 s on 16 vCPUs (AMD EPYC)."]}}